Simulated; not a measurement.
{"property": "energy of a planar fault", "host": "AlN", "host_structure": "wurtzite", "fault": "I1 stacking fault on (0 0 0 1)", "condition": "−3% of normal strain", "series": ["The I1 stacking fault on (0 0 0 1) in wurtzite AlN, by normal strain"], "definition": "The energy is the excess over the perfect crystal, for each unit of the fault's area. The strain lies along the normal, with the plane's lattice held. Every functional's energy is at r²SCAN's constant normal stress, and counts the work done against that, which is most of the strain's effect, so their agreement on it says little.", "method": "r²SCAN, with plane waves and PAW, in a periodic cell of 42 atoms with no vacuum, and one fault in its 51 Å. The stacking defines the structure, so none was searched for. The atoms and the cell relaxed along the normal, keeping the threefold symmetry. The plane waves faded out smoothly about a cutoff of 510 eV, with Gaussian smearing of 0.01 eV, and energies are taken to zero width. It was relaxed on 9×9×1 k-points, and its energy is on 15×15×1. The DFT code's search for lower electronic states ran on each final structure, and included magnetic ones. HSE06, PBEsol and LDA repeated it as single points on r²SCAN's structures, at 480, 480 and 480 eV. The structures were scaled by 1.002 for PBEsol and 0.994 for LDA, which brings the pure host to that functional's own volume. HSE06 took the coarser mesh, and its energies add r²SCAN's change from that to the finer one. TASK gave band edges alone. There is no spin–orbit coupling, and no vibration or temperature. Neighbours are listed out to 2.30 Å, or to 1.22 times the nearest one's distance if that is more.", "known_errors": "Against measured intrinsic, I2 and single Shockley faults in 20 semiconductors, the median error was 10% (6 mJ/m²) in r²SCAN, 11% in HSE06, 18% in PBEsol and 29% in LDA. r²SCAN missed by a factor of 1.7 to 4.6 in ZnO, where it was low, and in GaN, InN, BeO, ZnS and ZnSe, where it was high. Other stackings' energies weren't checked. Cells half as long again moved 14 faults' energies by 1.2 mJ/m² (0.5%) on average, and at most by 9 (2.5%). The effect of strain or of carriers hasn't been checked against measurements.", "fault_energy_mJ_per_m2": {"r2SCAN": 158, "HSE06": 173, "PBEsol": 153, "LDA": 155}, "agreement": "The methods agree on the sign. They span 20, or 13% of their mean size.", "band_edges": {"about": "These are one-electron levels of the repeated cell, with no exciton. Each shift is from the perfect crystal's edge, aligned by the atoms' potentials midway between faults, and a narrowing over the gap means that the bands overlap. r²SCAN looked for the edges at the crystal's valleys and along lines of the plane's zone, and the other functionals took its best k-points, which are in the cell's first two reciprocal vectors. A share is a level's within 5 Å of a fault's middle, where 19% of the atoms lie. A level that the fault binds weakly or repels depends on the faults' spacing, and on the field that their steps of potential leave between them. A shift away from the gap comes from the repetition, and a lone fault has none. Against 12 measured falls of an exciton's energy at stacking faults, HSE06's narrowing had a median error of 23% (0.03 eV). It was within 15% for six of seven faults in 4H-SiC and 78% too large for the (4,1) fault, and 31 to 52% too small in GaN, ZnO and GaAs. Other boundaries' levels weren't checked. Cells half as long again moved five narrowings by 0.02 eV (14%) on average, and more than doubled 3C-SiC's, which is polar.", "HSE06": {"perfect_gap_eV": 5.702, "narrowing_eV": 0.239, "last_filled_level": {"shift_eV": 0.027, "share_near_a_fault": 0.21, "k_in_the_plane": [0.0, 0.0]}, "first_empty_level": {"shift_eV": -0.211, "share_near_a_fault": 0.95, "k_in_the_plane": [0.5, 0.0]}}, "r2SCAN": {"perfect_gap_eV": 4.996, "narrowing_eV": 0.174, "last_filled_level": {"shift_eV": 0.03, "share_near_a_fault": 0.21, "k_in_the_plane": [0.0, 0.0]}, "first_empty_level": {"shift_eV": -0.144, "share_near_a_fault": 0.95, "k_in_the_plane": [0.5, 0.0]}}, "TASK": {"perfect_gap_eV": 5.988, "narrowing_eV": 0.348, "last_filled_level": {"shift_eV": 0.038, "share_near_a_fault": 0.21, "k_in_the_plane": [0.0, 0.0]}, "first_empty_level": {"shift_eV": -0.309, "share_near_a_fault": 0.96, "k_in_the_plane": [0.5, 0.0]}}, "agreement_on_the_narrowing": "The methods agree on the sign. They span 0.174, or 69% of their mean size."}, "rise_in_an_electron's_potential_energy_across_the_fault_towards_the_cation_face_eV": {"r2SCAN": -0.409, "HSE06": -0.407, "PBEsol": -0.387, "LDA": -0.396}, "at_the_fault_r2SCAN": {"energy_for_each_cell_of_the_plane_meV": 82.6, "area_of_that_cell_ang2": 8.36, "on_the_coarser_mesh_mJ_per_m2": 158, "expansion_along_the_normal_ang": 0.061, "layers_by_cubic_or_hexagonal_stacking": "hhhhhhhhhhchhhhhhhhhh", "nearest_inequivalent_atoms": [{"element": "N", "height_ang": -3.91, "stacking": "hexagonal", "neighbours_ang": "4 Al at 1.874", "bader_charge_e": -2.51}, {"element": "Al", "height_ang": -3.37, "stacking": "hexagonal", "neighbours_ang": "4 N at 1.874", "bader_charge_e": 2.51}, {"element": "N", "height_ang": -1.5, "stacking": "hexagonal", "neighbours_ang": "4 Al at 1.875", "bader_charge_e": -2.5}, {"element": "Al", "height_ang": -0.95, "stacking": "cubic", "neighbours_ang": "3 N at 1.875, 1 N at 1.891", "bader_charge_e": 2.5}, {"element": "N", "height_ang": 0.94, "stacking": "cubic", "neighbours_ang": "3 Al at 1.879, 1 Al at 1.891", "bader_charge_e": -2.5}, {"element": "Al", "height_ang": 1.5, "stacking": "hexagonal", "neighbours_ang": "1 N at 1.873, 3 N at 1.879", "bader_charge_e": 2.5}, {"element": "N", "height_ang": 3.37, "stacking": "hexagonal", "neighbours_ang": "4 Al at 1.874", "bader_charge_e": -2.51}, {"element": "Al", "height_ang": 3.91, "stacking": "hexagonal", "neighbours_ang": "4 N at 1.874", "bader_charge_e": 2.51}]}, "perfect_crystal_r2SCAN": {"space_group": "P6_3mc (186)", "unstrained_cell_to_which_the_indices_refer": {"a_ang": 3.107, "b_ang": 3.107, "c_ang": 4.979, "alpha": 90.0, "beta": 90.0, "gamma": 120.0}, "bulk_modulus_at_fixed_shape_and_sites_GPa": 211, "unstrained_gap_eV": 4.91, "stress_xx_yy_zz_GPa_tension_positive": [-3.7, -3.7, -11.4], "atoms": [{"element": "N", "neighbours_ang": "4 Al at 1.873", "bader_charge_e": -2.51}, {"element": "Al", "neighbours_ang": "4 N at 1.873", "bader_charge_e": 2.51}]}, "structure_r2SCAN": {"space_group": "R3m (160)", "cell_ang": [[3.107, 0.0, 0.0], [1.554, 2.691, 0.0], [-1.554, 0.897, 50.771]], "atoms_ang": ["Al 0.000 0.000 -0.029", "N 1.554 2.691 1.845", "Al 3.107 1.794 2.387", "N 3.107 1.794 4.261", "Al 1.554 2.691 4.803", "N 1.554 2.691 6.677", "Al 3.107 1.794 7.219", "N 3.107 1.794 9.093", "Al 1.554 2.691 9.635", "N 1.554 2.691 11.509", "Al 3.107 1.794 12.051", "N 3.107 1.794 13.925", "Al 1.554 2.691 14.467", "N 1.554 2.691 16.341", "Al 3.107 1.794 16.884", "N 3.107 1.794 18.757", "Al 1.554 2.691 19.300", "N 1.554 2.691 21.173", "Al 3.107 1.794 21.716", "N 3.107 1.794 23.589", "Al 1.554 2.691 24.133", "N 1.554 2.691 26.024", "Al 1.554 0.897 26.583", "N 1.554 0.897 28.456", "Al 1.554 2.691 28.998", "N 1.554 2.691 30.872", "Al 1.554 0.897 31.414", "N 1.554 0.897 33.288", "Al 1.554 2.691 33.830", "N 1.554 2.691 35.704", "Al 1.554 0.897 36.246", "N 1.554 0.897 38.120", "Al 1.554 2.691 38.662", "N 1.554 2.691 40.536", "Al 1.554 0.897 41.078", "N 1.554 0.897 42.952", "Al 1.554 2.691 43.494", "N 1.554 2.691 45.368", "Al 1.554 0.897 45.910", "N 1.554 0.897 47.784", "Al 1.554 2.691 48.327", "N 1.554 2.691 50.200"]}, "run_times": ["r²SCAN relaxation of the perfect crystal, in the DFT code (4 atoms): 10 s on 8 vCPUs (AMD EPYC).", "r²SCAN relaxation of a fault, with single points of it and of the perfect crystal, in the DFT code (42 atoms): 440 s on 16 vCPUs (Intel Xeon).", "HSE06 single points on r²SCAN's structures, in the DFT code (42 atoms): 465 s on 16 vCPUs (Intel Xeon 6975P-C).", "PBEsol search for the perfect crystal's volume, in the DFT code (4 atoms): 4 s on 8 vCPUs (AMD EPYC).", "PBEsol single points on r²SCAN's structures, in the DFT code (42 atoms): 95 s on 16 vCPUs (Intel Xeon).", "LDA search for the perfect crystal's volume, in the DFT code (4 atoms): 4 s on 8 vCPUs (AMD EPYC).", "LDA single points on r²SCAN's structures, in the DFT code (42 atoms): 96 s on 16 vCPUs (Intel Xeon).", "TASK single points on r²SCAN's structures, in the DFT code (42 atoms): 402 s on 16 vCPUs (Intel Xeon)."]}